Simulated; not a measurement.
{"film": "amorphous In₂O₃", "defect": "an oxygen vacancy", "method": "Plane-wave PAW DFT in VASP 6.6.1, with the potentials In_d, Ga_d_GW, Zn, O and H, at 450 eV, in a periodic amorphous cell of about 72 metal atoms, made self-consistent at the one k-point (¼, ¼, ¼). Each run begins with a rough one in PBEsol, which in a charged cell gives a BRMIX warning, as it starts from neutral atoms. Every run is a single point at a structure that r²SCAN relaxed in our DFT code, in a cell that a learned potential had quenched. A defect's structure is a minimum from a search about one site. It needn't be the lowest there, nor its charge the stable one. The cell has one defect for about 100 O, and a uniform background cancels any charge. Its O are matched to the perfect film's by the least movement, which also names any vacant site, and a distance from the defect is from the nearest of that site and its H. The O K edge is the absorption of X-rays by one O's 1s electron, in the dipole approximation, as the mean of three polarisations. The cell is made self-consistent, without spin, with a whole 1s electron or half of one taken from that O and from the cell, in the meta-GGA r²SCAN or LAK. With that density held, the empty levels are found at four special k-points. A line's energy is its level, plus the cost in total energy of the whole hole in the same functional, plus one constant for each method, which puts crystalline ZnO's highest peak at 537.6 eV, the median of seven published spectra, which span 1.1 eV. Lines are Gaussians, 1 eV wide at half height, and there are no vibrations or excitations of a second electron. Everything is for 528 to 548 eV. The edge is where the cross-section first reaches 0.25 Mb, the mean energy is weighted by it, and a peak is a maximum that stands out by 3% of the highest. An initial-state shift is the depth of r²SCAN's 1s level with no hole, less the mean in the perfect cell. For that, the levels of the half of the atoms that lie furthest from the defect are aligned with the perfect cell's. The O is the hydroxyl's, or at a vacancy the one within 4 Å whose level the vacancy changes most, up or down. It's compared with the O at the same site of the perfect film. A film's spectrum would be the mean over all its O. The initial-state shifts aren't corrected for the charged defect's periodic images or background. In, Ga and Zn count as bonded to O within 2.65, 2.35 and 2.5 Å, and to H within 2.45, 2.2 and 2.25, and H to O within 1.3.", "film's_making": "The film is modelled by 7 cubic, periodic and stoichiometric cells of 180 atoms, with no surface and no hydrogen of their own. A learned potential cooled each from a melt, at 30 K/ps from 1,900 to 700 K, at no pressure. Most compositions were cooled more slowly, but those like this one then tend to crystallise. 5 more of this film's cells were dropped for beginning to crystallise. r²SCAN relaxed the cells to zero pressure, though a cube keeps a shear stress of about 1 GPa, and aged them: it put a vacancy (neutral, and +2) or a proton at each O, or a hydride beside each metal atom, relaxed, undid that and relaxed again, and kept any form that was over 0.04 eV lower with no O–O or metal–metal bond. A wider search can still find lower ones. A sputtered or ALD film isn't made so, and its structure may differ.", "known_errors": "At three sites in r²SCAN with a whole hole, a 3×3×3 mesh in place of the four k-points changed the cross-section by 1% on average, and moved the edge and peaks by at most 0.1 eV, though a faint peak can come or go. No larger cell was tried, and no second code has repeated a spectrum.", "lab_check": "Six measured peaks of crystalline β-Ga₂O₃, In₂O₃ and Mg(OH)₂ were compared with our nearest ones. On the scale that we had fixed beforehand, from the highest peaks of ZnO and MgO, r²SCAN's with a whole hole were 1.0 eV off on average, or 30% of the peaks' spacing, which misses our bar of 15%. That matched different peaks of MgO, so after seeing the spectra we set the scale here on ZnO alone. On it the miss is 0.5 eV (15%) with a whole hole in either functional, which is no fresh test. Half a hole does as well on the oxides, but gives no separate first peak in the hydroxide. The heights weren't checked, and we found no measured spectrum of a film like these or of a defect.", "series": "O K edges: oxygen vacancies in amorphous In₂O₃", "cell": {"name": "cell 4, site 104", "atoms_with_no_defect": "In72 O108", "side_Å": 13.44, "film's_density_g/cm³": 6.77}, "charge": "+2", "metals_about_the_vacant_site_in_the_perfect_film": "In4", "atoms_within_4_Å_of_the_defect_or_described_below,_by_their_numbers_in_this_cell,_xyz_in_Å": "the vacant site: 0.00 0.00 0.00; O 146: 1.36 0.42 -1.41; In 48: 0.86 2.06 -0.08; O 176: 1.41 0.83 1.61; In 42: -2.35 -0.44 -0.11; In 25: 1.95 -1.33 -0.48; O 168: -1.49 -1.38 1.77; In 30: 0.34 -0.78 2.57; O 88: -1.68 -1.49 -1.84; O 144: -1.00 2.70 -0.75; O 99: -2.56 1.08 1.33; O 91: 1.67 -2.05 1.60; O 82: 0.65 -2.96 -0.78; O 126: -3.26 1.16 -1.32; O 103: 3.86 -0.59 -0.06; O 92: 0.73 3.56 1.46; O 134: -0.40 0.70 3.85; In 66: -1.97 2.29 -2.55; O 162: 2.15 3.06 -1.36", "O": "atom 176", "is": "the most changed O within 4 Å", "neighbours_(and_how_many_O_each_metal_has)": "In at 2.16 Å (5 O), In at 2.16 Å (5 O), In at 2.23 Å (5 O), In at 2.28 Å (5 O)", "from_the_defect_Å": 2.29, "in_the_perfect_film": "In at 2.14 Å (5 O), In at 2.14 Å (5 O), In at 2.15 Å (5 O), In at 2.23 Å (5 O)", "moved_from_there_Å": 0.37, "initial-state_shift_in_r²SCAN_eV": 0.72, "of_which_the_change_from_the_perfect_film_eV": 0.54, "absorption_in_the_perfect_film": {"cross-section_in_Mb_at_every_0.5_eV_from_528_eV": {"r²SCAN, whole hole": "0.00 0.00 0.00 0.00 0.01 0.03 0.09 0.25 0.48 0.77 1.03 1.00 0.76 0.59 0.47 0.39 0.41 0.52 0.57 0.64 0.79 0.94 0.96 0.77 0.62 0.54 0.51 0.51 0.49 0.48 0.47 0.47 0.46 0.39 0.35 0.33 0.30 0.27 0.27 0.27 0.29", "r²SCAN, half a hole": "0.00 0.00 0.00 0.01 0.02 0.07 0.17 0.31 0.50 0.79 1.06 1.06 0.87 0.69 0.52 0.43 0.50 0.55 0.59 0.72 0.92 1.11 1.09 0.93 0.78 0.68 0.65 0.62 0.62 0.60 0.60 0.60 0.53 0.47 0.45 0.40 0.35 0.33 0.33 0.33 0.34", "LAK, whole hole": "0.00 0.00 0.00 0.00 0.01 0.03 0.10 0.26 0.48 0.75 0.98 0.94 0.73 0.58 0.46 0.39 0.42 0.51 0.54 0.62 0.76 0.88 0.89 0.73 0.59 0.52 0.49 0.51 0.50 0.49 0.47 0.46 0.44 0.38 0.35 0.33 0.29 0.27 0.27 0.27 0.28"}, "peaks_in_eV_(and_Mb)": {"r²SCAN, whole hole": "533.2 (1.06), 538.8 (0.98)", "r²SCAN, half a hole": "533.2 (1.10), 538.7 (1.13)", "LAK, whole hole": "533.2 (1.00), 538.8 (0.91)"}, "edge_eV": {"r²SCAN, whole hole": 531.51, "r²SCAN, half a hole": 531.31, "LAK, whole hole": 531.47}, "mean_energy_eV": {"r²SCAN, whole hole": 538.54, "r²SCAN, half a hole": 538.71, "LAK, whole hole": 538.55}}, "absorption_with_the_defect": {"cross-section_in_Mb_at_every_0.5_eV_from_528_eV": {"r²SCAN, whole hole": "0.00 0.00 0.00 0.00 0.00 0.01 0.06 0.19 0.43 0.75 1.07 1.24 1.14 0.89 0.74 0.72 0.60 0.48 0.49 0.53 0.56 0.59 0.68 0.69 0.59 0.50 0.43 0.37 0.35 0.33 0.30 0.28 0.29 0.30 0.31 0.36 0.39 0.39 0.41 0.44 0.47", "r²SCAN, half a hole": "0.00 0.00 0.00 0.00 0.01 0.05 0.13 0.27 0.45 0.70 1.01 1.23 1.25 1.08 1.00 0.91 0.71 0.62 0.63 0.67 0.68 0.77 0.86 0.82 0.74 0.63 0.54 0.48 0.44 0.39 0.34 0.33 0.33 0.33 0.39 0.42 0.42 0.42 0.45 0.50 0.53", "LAK, whole hole": "0.00 0.00 0.00 0.00 0.00 0.02 0.07 0.22 0.46 0.75 1.02 1.17 1.11 0.89 0.74 0.72 0.60 0.46 0.44 0.48 0.52 0.55 0.64 0.66 0.56 0.48 0.42 0.36 0.34 0.33 0.31 0.28 0.28 0.29 0.30 0.35 0.39 0.40 0.42 0.44 0.46"}, "peaks_in_eV_(and_Mb)": {"r²SCAN, whole hole": "533.6 (1.24), 539.3 (0.71)", "r²SCAN, half a hole": "533.8 (1.28), 539.0 (0.86)", "LAK, whole hole": "533.6 (1.18), 539.3 (0.67)"}, "edge_eV": {"r²SCAN, whole hole": 531.65, "r²SCAN, half a hole": 531.43, "LAK, whole hole": 531.58}, "mean_energy_eV": {"r²SCAN, whole hole": 538.25, "r²SCAN, half a hole": 538.32, "LAK, whole hole": 538.26}}, "change_from_the_perfect_film_eV": {"edge": {"r²SCAN, whole hole": 0.14, "r²SCAN, half a hole": 0.12, "LAK, whole hole": 0.11}, "mean energy": {"r²SCAN, whole hole": -0.29, "r²SCAN, half a hole": -0.39, "LAK, whole hole": -0.29}}, "run_times": ["r²SCAN ground state, with core levels and field gradients, in VASP, 2 runs (179 to 180 atoms): 721 to 857 s each on 16 vCPUs (AMD EPYC, Intel Xeon).", "r²SCAN single point with a core hole, and its absorption at that density, in VASP, 2 runs (179 to 180 atoms): 2,335 to 2,676 s each on 16 vCPUs (AMD EPYC, Intel Xeon).", "r²SCAN single point with half a core hole, and its absorption at that density, in VASP, 2 runs (179 to 180 atoms): 1,702 to 1,952 s each on 16 vCPUs (Intel Xeon).", "LAK single point with a core hole, and its absorption at that density, in VASP, 2 runs (179 to 180 atoms): 2,140 to 2,303 s each on 16 vCPUs (Intel Xeon).", "LAK ground state, with core levels and field gradients, in VASP, 2 runs (179 to 180 atoms): 672 to 908 s each on 16 vCPUs (AMD EPYC, Intel Xeon)."]}